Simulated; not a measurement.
{"series": "recombinative desorption, as the top layers change (reaction: Cl* + H* → HCl(g); crystal: Si; face: (001)-2×1; cover of the other sites: H; site: two neighbouring top atoms that aren't dimerised, of which only the first reacts)", "what_changes": "the top layers", "about": "These values are gathered from the members' own records, and the series may have further members that aren't given here. A pair of members is compared in the methods that have both. The methods disagree on it if two put it in opposite orders, each by more than any stated margin, and it's otherwise too close to tell if one is within that margin. Signs are counted likewise. A percentage is null where the mean size is within the margin. Agreement between methods doesn't show that they're right.", "quantities": [{"quantity": "the barrier from the lowest earlier minimum on the surface to the saddle, in eV", "methods_and_checks": ["Plane-wave PAW DFT on slabs in the DFT code, with no zero-point terms. A learned potential proposed the structures, r²SCAN+rVV10 converged them, and any other method is a single point on those. This sort of step missed our check against measurements. Against 6 measured barriers to the desorption of H₂ from Si, Ge and diamond, and of HCl and HBr from Ge, with zero-point terms added and the lowest of our mechanisms for each, r²SCAN+rVV10 was off by 0.33 eV on average (15% of their mean size), and too high in 4. On the same structures the error was 0.34 eV (15%) in HSE06-D3(BJ), 0.43 eV (19%) in rev-vdW-DF2, 0.49 eV (21%) in RPBE. Of 8 differences over 0.3 eV between those cases, r²SCAN+rVV10 had the right sign in 8, and was off by 0.63 eV (39%) on average. Most of the references rest on desorption peaks with an assumed prefactor, and are uncertain by about 15%. The largest misses, on diamond, are each for one mechanism. RPBE has no dispersion term, so can put a state that dispersion binds, as it does a large adsorbed molecule, far too high. The methods' agreement is therefore also counted without it. A value “on a cluster” is a hybrid's on the slab, corrected to the named method on a cluster that is cut from it, and so isn't independent of that hybrid's."], "members": [{"member": "the crystal's own, with both atoms from the first of two neighbouring top atoms that aren't dimerised (SiH–Cl and SiH–H)", "r²SCAN+rVV10": 2.68, "CCSD(T) on a cluster": 2.96, "HSE06-D3(BJ)": 2.69, "rev-vdW-DF2": 2.43, "RPBE": 2.32, "ωB97M-V": 2.96}, {"member": "with its top layer of Ge, with both atoms from the first of two neighbouring top atoms that aren't dimerised (GeH–Cl and GeH–H)", "r²SCAN+rVV10": 1.86, "CCSD(T) on a cluster": 2.13, "HSE06-D3(BJ)": 1.96, "rev-vdW-DF2": 1.63, "RPBE": 1.57, "ωB97M-V": 2.16}, {"member": "with its top three layers of Ge, with both atoms from the first of two neighbouring top atoms that aren't dimerised (GeH–Cl and GeH–H)", "r²SCAN+rVV10": 1.83, "CCSD(T) on a cluster": 2.1, "HSE06-D3(BJ)": 1.93, "rev-vdW-DF2": 1.57, "RPBE": 1.52, "ωB97M-V": 2.14}, {"member": "with its top two layers of Ge, with both atoms from the first of two neighbouring top atoms that aren't dimerised (GeH–Cl and GeH–H)", "r²SCAN+rVV10": 1.85, "CCSD(T) on a cluster": 2.11, "HSE06-D3(BJ)": 1.94, "rev-vdW-DF2": 1.59, "RPBE": 1.54, "ωB97M-V": 2.15}], "agreement": {"margin": 0.03, "all methods but CCSD(T) on a cluster and RPBE": {"on_each_member's_sign": {"agree": 4, "disagree": 0}, "on_each_pair's_order": {"agree": 3, "disagree": 0, "too_close_to_tell": 3}}, "all methods": {"on_each_member's_sign": {"agree": 4, "disagree": 0}, "on_each_pair's_order": {"agree": 3, "disagree": 0, "too_close_to_tell": 3}}, "HSE06-D3(BJ) against r²SCAN+rVV10": {"on_each_member's_sign": {"agree": 4, "disagree": 0}, "on_each_pair's_order": {"agree": 3, "disagree": 0, "too_close_to_tell": 3}, "mean_difference": 0.075, "mean_absolute_difference_as_percent_of_the_mean_size": 3.6, "mean_absolute_difference_in_changes_between_members_as_percent_of_their_mean_size": 10.9}, "rev-vdW-DF2 against r²SCAN+rVV10": {"on_each_member's_sign": {"agree": 4, "disagree": 0}, "on_each_pair's_order": {"agree": 3, "disagree": 0, "too_close_to_tell": 3}, "mean_difference": -0.25, "mean_absolute_difference_as_percent_of_the_mean_size": 12.2, "mean_absolute_difference_in_changes_between_members_as_percent_of_their_mean_size": 3.9}, "ωB97M-V against r²SCAN+rVV10": {"on_each_member's_sign": {"agree": 4, "disagree": 0}, "on_each_pair's_order": {"agree": 3, "disagree": 0, "too_close_to_tell": 3}, "mean_difference": 0.297, "mean_absolute_difference_as_percent_of_the_mean_size": 14.5, "mean_absolute_difference_in_changes_between_members_as_percent_of_their_mean_size": 3.5}, "CCSD(T) on a cluster against r²SCAN+rVV10": {"on_each_member's_sign": {"agree": 4, "disagree": 0}, "on_each_pair's_order": {"agree": 3, "disagree": 0, "too_close_to_tell": 3}, "mean_difference": 0.27, "mean_absolute_difference_as_percent_of_the_mean_size": 13.1, "mean_absolute_difference_in_changes_between_members_as_percent_of_their_mean_size": 2.3}, "RPBE against r²SCAN+rVV10": {"on_each_member's_sign": {"agree": 4, "disagree": 0}, "on_each_pair's_order": {"agree": 3, "disagree": 0, "too_close_to_tell": 3}, "mean_difference": -0.318, "mean_absolute_difference_as_percent_of_the_mean_size": 15.5, "mean_absolute_difference_in_changes_between_members_as_percent_of_their_mean_size": 8.2}}}, {"quantity": "the largest rise on the whole way from the reactants to the products, any desorption included, in eV", "methods_and_checks": ["Plane-wave PAW DFT on slabs in the DFT code, with no zero-point terms. A learned potential proposed the structures, r²SCAN+rVV10 converged them, and any other method is a single point on those. This sort of step missed our check against measurements. Against 6 measured barriers to the desorption of H₂ from Si, Ge and diamond, and of HCl and HBr from Ge, with zero-point terms added and the lowest of our mechanisms for each, r²SCAN+rVV10 was off by 0.33 eV on average (15% of their mean size), and too high in 4. On the same structures the error was 0.34 eV (15%) in HSE06-D3(BJ), 0.43 eV (19%) in rev-vdW-DF2, 0.49 eV (21%) in RPBE. Of 8 differences over 0.3 eV between those cases, r²SCAN+rVV10 had the right sign in 8, and was off by 0.63 eV (39%) on average. Most of the references rest on desorption peaks with an assumed prefactor, and are uncertain by about 15%. The largest misses, on diamond, are each for one mechanism. RPBE has no dispersion term, so can put a state that dispersion binds, as it does a large adsorbed molecule, far too high. The methods' agreement is therefore also counted without it. A value “on a cluster” is a hybrid's on the slab, corrected to the named method on a cluster that is cut from it, and so isn't independent of that hybrid's."], "members": [{"member": "the crystal's own, with both atoms from the first of two neighbouring top atoms that aren't dimerised (SiH–Cl and SiH–H)", "r²SCAN+rVV10": 2.68, "CCSD(T) on a cluster": 2.96, "HSE06-D3(BJ)": 2.69, "rev-vdW-DF2": 2.43, "RPBE": 2.32, "ωB97M-V": 2.96}, {"member": "with its top layer of Ge, with both atoms from the first of two neighbouring top atoms that aren't dimerised (GeH–Cl and GeH–H)", "r²SCAN+rVV10": 1.86, "CCSD(T) on a cluster": 2.13, "HSE06-D3(BJ)": 1.96, "rev-vdW-DF2": 1.63, "RPBE": 1.57, "ωB97M-V": 2.16}, {"member": "with its top three layers of Ge, with both atoms from the first of two neighbouring top atoms that aren't dimerised (GeH–Cl and GeH–H)", "r²SCAN+rVV10": 1.83, "CCSD(T) on a cluster": 2.1, "HSE06-D3(BJ)": 1.93, "rev-vdW-DF2": 1.57, "RPBE": 1.52, "ωB97M-V": 2.14}, {"member": "with its top two layers of Ge, with both atoms from the first of two neighbouring top atoms that aren't dimerised (GeH–Cl and GeH–H)", "r²SCAN+rVV10": 1.85, "CCSD(T) on a cluster": 2.11, "HSE06-D3(BJ)": 1.94, "rev-vdW-DF2": 1.59, "RPBE": 1.54, "ωB97M-V": 2.15}], "agreement": {"margin": 0.03, "all methods but CCSD(T) on a cluster and RPBE": {"on_each_member's_sign": {"agree": 4, "disagree": 0}, "on_each_pair's_order": {"agree": 3, "disagree": 0, "too_close_to_tell": 3}}, "all methods": {"on_each_member's_sign": {"agree": 4, "disagree": 0}, "on_each_pair's_order": {"agree": 3, "disagree": 0, "too_close_to_tell": 3}}, "HSE06-D3(BJ) against r²SCAN+rVV10": {"on_each_member's_sign": {"agree": 4, "disagree": 0}, "on_each_pair's_order": {"agree": 3, "disagree": 0, "too_close_to_tell": 3}, "mean_difference": 0.075, "mean_absolute_difference_as_percent_of_the_mean_size": 3.6, "mean_absolute_difference_in_changes_between_members_as_percent_of_their_mean_size": 10.9}, "rev-vdW-DF2 against r²SCAN+rVV10": {"on_each_member's_sign": {"agree": 4, "disagree": 0}, "on_each_pair's_order": {"agree": 3, "disagree": 0, "too_close_to_tell": 3}, "mean_difference": -0.25, "mean_absolute_difference_as_percent_of_the_mean_size": 12.2, "mean_absolute_difference_in_changes_between_members_as_percent_of_their_mean_size": 3.9}, "ωB97M-V against r²SCAN+rVV10": {"on_each_member's_sign": {"agree": 4, "disagree": 0}, "on_each_pair's_order": {"agree": 3, "disagree": 0, "too_close_to_tell": 3}, "mean_difference": 0.297, "mean_absolute_difference_as_percent_of_the_mean_size": 14.5, "mean_absolute_difference_in_changes_between_members_as_percent_of_their_mean_size": 3.5}, "CCSD(T) on a cluster against r²SCAN+rVV10": {"on_each_member's_sign": {"agree": 4, "disagree": 0}, "on_each_pair's_order": {"agree": 3, "disagree": 0, "too_close_to_tell": 3}, "mean_difference": 0.27, "mean_absolute_difference_as_percent_of_the_mean_size": 13.1, "mean_absolute_difference_in_changes_between_members_as_percent_of_their_mean_size": 2.3}, "RPBE against r²SCAN+rVV10": {"on_each_member's_sign": {"agree": 4, "disagree": 0}, "on_each_pair's_order": {"agree": 3, "disagree": 0, "too_close_to_tell": 3}, "mean_difference": -0.318, "mean_absolute_difference_as_percent_of_the_mean_size": 15.5, "mean_absolute_difference_in_changes_between_members_as_percent_of_their_mean_size": 8.2}}}, {"quantity": "the reaction energy, in eV", "methods_and_checks": ["Plane-wave PAW DFT on slabs in the DFT code, with no zero-point terms. A learned potential proposed the structures, r²SCAN+rVV10 converged them, and any other method is a single point on those. This sort of step missed our check against measurements. Against 6 measured barriers to the desorption of H₂ from Si, Ge and diamond, and of HCl and HBr from Ge, with zero-point terms added and the lowest of our mechanisms for each, r²SCAN+rVV10 was off by 0.33 eV on average (15% of their mean size), and too high in 4. On the same structures the error was 0.34 eV (15%) in HSE06-D3(BJ), 0.43 eV (19%) in rev-vdW-DF2, 0.49 eV (21%) in RPBE. Of 8 differences over 0.3 eV between those cases, r²SCAN+rVV10 had the right sign in 8, and was off by 0.63 eV (39%) on average. Most of the references rest on desorption peaks with an assumed prefactor, and are uncertain by about 15%. The largest misses, on diamond, are each for one mechanism. RPBE has no dispersion term, so can put a state that dispersion binds, as it does a large adsorbed molecule, far too high. The methods' agreement is therefore also counted without it. A value “on a cluster” is a hybrid's on the slab, corrected to the named method on a cluster that is cut from it, and so isn't independent of that hybrid's."], "members": [{"member": "the crystal's own, with both atoms from the first of two neighbouring top atoms that aren't dimerised (SiH–Cl and SiH–H)", "r²SCAN+rVV10": 2.48, "CCSD(T) on a cluster": 2.57, "HSE06-D3(BJ)": 2.45, "rev-vdW-DF2": 2.24, "RPBE": 1.85, "ωB97M-V": 2.58}, {"member": "with its top layer of Ge, with both atoms from the first of two neighbouring top atoms that aren't dimerised (GeH–Cl and GeH–H)", "r²SCAN+rVV10": 1.47, "CCSD(T) on a cluster": 1.59, "HSE06-D3(BJ)": 1.48, "rev-vdW-DF2": 1.2, "RPBE": 0.81, "ωB97M-V": 1.58}, {"member": "with its top three layers of Ge, with both atoms from the first of two neighbouring top atoms that aren't dimerised (GeH–Cl and GeH–H)", "r²SCAN+rVV10": 1.41, "CCSD(T) on a cluster": 1.52, "HSE06-D3(BJ)": 1.42, "rev-vdW-DF2": 1.09, "RPBE": 0.72, "ωB97M-V": 1.52}, {"member": "with its top two layers of Ge, with both atoms from the first of two neighbouring top atoms that aren't dimerised (GeH–Cl and GeH–H)", "r²SCAN+rVV10": 1.41, "CCSD(T) on a cluster": 1.51, "HSE06-D3(BJ)": 1.42, "rev-vdW-DF2": 1.11, "RPBE": 0.73, "ωB97M-V": 1.51}], "agreement": {"margin": 0.03, "all methods but CCSD(T) on a cluster and RPBE": {"on_each_member's_sign": {"agree": 4, "disagree": 0}, "on_each_pair's_order": {"agree": 5, "disagree": 0, "too_close_to_tell": 1}}, "all methods": {"on_each_member's_sign": {"agree": 4, "disagree": 0}, "on_each_pair's_order": {"agree": 5, "disagree": 0, "too_close_to_tell": 1}}, "HSE06-D3(BJ) against r²SCAN+rVV10": {"on_each_member's_sign": {"agree": 4, "disagree": 0}, "on_each_pair's_order": {"agree": 5, "disagree": 0, "too_close_to_tell": 1}, "mean_difference": 0.0, "mean_absolute_difference_as_percent_of_the_mean_size": 0.9, "mean_absolute_difference_in_changes_between_members_as_percent_of_their_mean_size": 3.7}, "rev-vdW-DF2 against r²SCAN+rVV10": {"on_each_member's_sign": {"agree": 4, "disagree": 0}, "on_each_pair's_order": {"agree": 5, "disagree": 0, "too_close_to_tell": 1}, "mean_difference": -0.282, "mean_absolute_difference_as_percent_of_the_mean_size": 16.7, "mean_absolute_difference_in_changes_between_members_as_percent_of_their_mean_size": 8.3}, "ωB97M-V against r²SCAN+rVV10": {"on_each_member's_sign": {"agree": 4, "disagree": 0}, "on_each_pair's_order": {"agree": 5, "disagree": 0, "too_close_to_tell": 1}, "mean_difference": 0.105, "mean_absolute_difference_as_percent_of_the_mean_size": 6.2, "mean_absolute_difference_in_changes_between_members_as_percent_of_their_mean_size": 1.2}, "CCSD(T) on a cluster against r²SCAN+rVV10": {"on_each_member's_sign": {"agree": 4, "disagree": 0}, "on_each_pair's_order": {"agree": 5, "disagree": 0, "too_close_to_tell": 1}, "mean_difference": 0.105, "mean_absolute_difference_as_percent_of_the_mean_size": 6.2, "mean_absolute_difference_in_changes_between_members_as_percent_of_their_mean_size": 3.1}, "RPBE against r²SCAN+rVV10": {"on_each_member's_sign": {"agree": 4, "disagree": 0}, "on_each_pair's_order": {"agree": 5, "disagree": 0, "too_close_to_tell": 1}, "mean_difference": -0.665, "mean_absolute_difference_as_percent_of_the_mean_size": 39.3, "mean_absolute_difference_in_changes_between_members_as_percent_of_their_mean_size": 6.1}}}]}